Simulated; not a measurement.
{"formula": "MgZnTe2", "space_group": "I-42d", "property": "point defect", "of": {"defect": "Sm on Zn's site"}, "method": {"name": "r²SCAN+rVV10 supercell at one k-point, searched from several starting structures in PBEsol, corrected for its size, and set against HSE06's band edges, with the 4f electrons of Sm held in the core, as many as Sm³⁺ has", "program": "VASP 6.6.1, with our DFT code for the band edges and the permittivity, and pydefect 0.10.1 for the correction", "known_error": "This sort of defect wasn't checked systematically, but donors' levels deeper than 0.1 eV were 0.4 eV from measured ones on average, and anion vacancies' 0.6 eV; any level at which the 4f shell of Sm gains or loses an electron is missing, and so is any charge that needs one; formation energies were 0.5 eV off for Schottky and Frenkel pairs, nearly all in halides, and a like calculation of neutral oxygen vacancies was 0.8 eV off."}, "notes": ["Charges from +1 to −3 were calculated, in a supercell of 48 atoms whose images lie 11.7 Å apart. There, at one mean-value k-point, away from Γ, VASP relaxed 15 defect structures with PBEsol, and then, with r²SCAN+rVV10, the best at each charge that the defect held. A relaxation stops, often at its first step in the second functional, once it is predicted to gain under 4 meV more in the first or 8 meV in the second, and that gain is counted. One that runs out of steps may have up to 50 meV left. The size correction (after Kumagai and Oba) uses a static permittivity of 8.6 to 8.7 by axis.", "The 4f electrons of Sm are held in the core, so any band edge, level or trapping that they would bring is left out.", "The remaining notes are on the crystal's structure and ground state.", "The gap in r²SCAN+rVV10 is typically 20 to 30% too narrow, by our tests.", "With spin–orbit coupling a gap in r²SCAN+rVV10 is usually too narrow, so it needn't be nearer the real one than the gap without."], "caution": "Some of these results are doubtful; see the notes after them.", "values": {"host_band_gap_eV": 2.79, "stable_charges": [1, 0], "further_charges_may_be_stable": true, "transition_levels": [{"charges": "+1/0", "above_valence_band_eV": 2.25, "below_conduction_band_eV": 0.54, "kind": "electron localised at the defect"}], "formation_energy_with_fermi_level_at_valence_band_top_eV": {"+1": 0.17, "0": 2.42, "-1": 5.43, "-2": 8.64}, "formation_energy_with_fermi_level_in_mid_gap_eV": 1.57, "growth_for_these_energies": {"favours_the_defect": "most", "chemical_potentials_from_elements_at_0_K_eV": {"Sm": -2.75, "Zn": -0.03}, "in_equilibrium_with": ["the phases into which the crystal would decompose, in its place", "solid ZnTe from the Materials Project", "solid Sm₂Te₃ from the Materials Project", "solid SmZn₁₁ (structure by analogy)"]}, "unpaired_electrons_outside_4f_shells": {"+1": 0, "0": 1}, "capture_of_a_carrier": {"charge_before": 0, "captures": "hole", "zero_phonon_line_eV": 2.25, "relaxation_energy_eV": 0.17, "mean_phonon_energy_meV": 24, "huang_rhys_factor": 7.1, "classical_barrier_to_nonradiative_capture_eV": 6.35, "emission_peak_if_radiative_eV": 2.08, "emission_width_at_300_K_eV": 0.23}}, "structure": {"cell": {"a": 6.289, "c": 12.42}, "sites": [["Mg", "4a", 0, 0, 0], ["Zn", "4b", 0, 0, 0.5], ["Te", "8d", 0.2686, 0.25, 0.125]], "relaxed_in": "r²SCAN+rVV10", "starting_structure": "a calculated one from the Alexandria database"}, "ground_state": {"method": "r²SCAN+rVV10", "program": "our DFT code", "energy_above_hull_meV_per_atom": 16, "magnetic_order": "none"}, "notes_on_the_results": {"notes": ["Aligned by the mean electrostatic potential, HSE06's valence-band top lies 0.27 eV below r²SCAN+rVV10's, and its conduction-band bottom 0.09 eV above r²SCAN+rVV10's, whose gap is 2.43 eV with the supercell's settings. These values leave out spin–orbit coupling, which narrows the ground state's gap by 0.26 eV. Unless it is said below, a deep level stays put while those edges move, so its depth changes by that edge's shift.", "At the level (+1/0) the electron is localised on a single Sm (one with 4 Te neighbours). Its energy is taken from the orbital that it fills, in the distorted cell with that orbital empty, since r²SCAN would spread it out, and moves with the conduction-band bottom from r²SCAN to HSE06. It isn't known whether the defect can turn negative, since no starting structure put a second electron into the first one's distortion.", "At a charge of +1, it has 4 Te at 2.97 Å, where Zn had 4 Te at 2.65 Å. At a charge of 0 the defect has the localised electron. 71% of its orbital is on one Sm. The Sm's 4 bonds to Te, of 2.97 Å, lengthen by 0.03 Å.", "At a charge of −1 it or the atoms near it can rearrange, but the best such structure that was found misses being stable by 0.21 eV where it comes nearest: it has 4 Te at 2.98 to 3.17 Å and 2 Mg at 3.36 to 3.39 Å, where Zn had 4 Te at 2.65 Å, and lies 0.7 Å off the site, and 2 Mg atoms have moved 0.6 to 0.7 Å towards the defect's site.", "The competing phases have Sm only as trivalent, so a real phase with another valence could raise the defect's least cost. These energies put the crystal 16 meV per atom above its competing phases of other formulas, which is within the functional's error, so it is taken as level with them, which narrows the chemical potentials' range or fixes them.", "At a charge of 0 the defect can capture a hole from the valence-band top, which frees 2.25 eV. The atoms then move, by 2.9 amu^½ Å in mass-weighted distance, and give 0.17 eV to phonons, so the emission peaks at 2.08 eV. Of that relaxation, 0.08 eV is the correction for the cell's size, mostly for the ions' polarisation beyond it. The motion and its forces are only those within the cell. By the forces that set off that motion, the phonons' mean energy is 24 meV, and so the Huang–Rhys factor is 7.1. That makes the band 0.15 eV wide at half its height in the cold, and 0.23 eV at 300 K. The two states' parabolas cross 6.3 eV up, which is the classical barrier to capture without light. Any error in HSE06's gap passes into these energies. Stiff modes rule the phonons' mean energy, so the Huang–Rhys factor is a lower bound. This isn't the light of a transition within Sm's own d or f shells, which wasn't calculated. In our tests in GaN, this method's emission peaks were 0.15 to 0.9 eV too low.", "With the Fermi level at the valence-band top, the formation energy is 12.36 eV at a charge of −3. By these runs that charge is never stable, and in a larger cell the defect may not keep it.", "The supercell's shape and volume were held, and the strain around this Sm reaches its images, so the formation energies may be too high or too low.", "Only the nearest neighbours are listed, so longer bonds may be left out. HSE06 often makes so wide a gap too narrow, by a few tenths of an eV or, in the widest, by over 2 eV, so levels may lie further from one edge or both than is given, and one just inside the true gap may be missed. The edges' error also passes into the formation energies of charged states, and of those with a shallow or localised carrier."]}, "run_times": {"this_property": ["Our DFT code, r²SCAN single point, 2 runs (8 atoms): 8 s (36 k-points) and 10 s (147 k-points) on 4 vCPUs (AMD EPYC).", "Our DFT code, r²SCAN single point with band energies, 3 runs (8 atoms): from 8 s (36 k-points, bands at 3 k-points) to 14 s (36 k-points, bands at 39 k-points) on 4 vCPUs (AMD EPYC), summing to 34 s.", "Our DFT code, HSE06 single point with band energies (8 atoms, 75 k-points, bands at 3 k-points): 77 s on 16 vCPUs (AMD EPYC).", "Our DFT code, r²SCAN DFPT Γ-point phonons, permittivity and Born charges with their ground state (8 atoms, 75 k-points, further k-points of its own for the field's response): 46 s on 16 vCPUs (AMD EPYC).", "pydefect, finite-size charge corrections, 22 runs: 2 to 3 s each on 4 vCPUs, summing to 51 s.", "Its runs, timed or not, include those on the perfect crystal, and any on an element, but not those behind its hull of competing phases."]}}